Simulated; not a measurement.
{"formula": "Na3Tl3HgBr8", "space_group": "R-3m", "property": "refractive index and optical absorption", "method": {"name": "r²SCAN+rVV10 by independent particles, moved to HSE06's gap, without excitons, local fields, phonons or spin–orbit coupling", "program": "dft", "known_error": "In our tests on 54 crystals with direct gaps over 1.2 eV, it missed the refractive index measured below the gap by 3% on average, while Abbe numbers were about a quarter too high, and absorption near the edge was often only half the measured."}, "notes": ["If p, d or f levels of Tl and Hg form a band edge, spin–orbit coupling mixes them, which can brighten a weak or forbidden transition, though not one that parity forbids, and can shrink the spread between polarisations.", "The onsets share the error of HSE06's gap. In our tests on 150 semiconductors to which it gave 1 to 4 eV, HSE06 missed the measured gap by 0.3 eV on average, and was up to about 1 eV too narrow in ionic ones.", "In our tests on five halides of Tl or Pb, HSE06's gap with the coupling was 0.4 to 1.0 eV narrower than the measured one.", "Coordinates of k are in the reciprocal axes of the conventional cell.", "The remaining notes are on the crystal's structure and ground state.", "Without spin–orbit coupling, the gap in r²SCAN+rVV10 of a halide of Tl or Pb is typically about 10% too narrow."], "structure": {"cell": {"a": 8.478, "c": 23.019}, "sites": [["Na", "9d", 0.5, 0, 0.5], ["Tl", "9e", 0.5, 0, 0], ["Hg", "3b", 0, 0, 0.5], ["Br", "6c", 0, 0, 0.238], ["Br", "18h", 0.1609, 0.8391, 0.5692]], "relaxed_in": "r²SCAN+rVV10", "starting_structure": "a calculated one from the Alexandria database"}, "values": {"refractive_index_at_long_wavelengths": 1.97, "electronic_permittivity": 3.87, "refractive_index_at_589_nm": 2.04, "refractive_index_at_589_nm_by_polarisation": {"across c": 2.01, "along c": 2.09}, "birefringence_at_long_wavelengths": 0.07, "birefringence_at_589_nm": 0.081, "abbe_number": 18, "onset_of_direct_absorption_at_1_per_μm_eV": 3.39, "onset_above_band_gap_eV": 0.7, "onset_of_direct_absorption_at_10_per_μm_eV": 4.59, "direct_absorption_at_589_nm_per_μm": 0, "efficiency_of_an_ideal_solar_cell_0.5_μm_thick_by_direct_absorption_percent": 2.3}, "ground_state": {"method": "r²SCAN+rVV10", "program": "dft", "energy_above_hull_meV_per_atom": 47, "magnetic_order": "none"}, "notes_on_the_results": {"notes": ["Every transition is moved up by 0.62 eV, which makes the least direct gap 2.93 eV, as in HSE06. The band gap in HSE06 is 2.69 eV, and without phonons nothing is absorbed between the two.", "The transition across r²SCAN+rVV10's least direct gap, at the zone-boundary point k = (0, 0, 1.5), is weak: its Kane energy 2|p|²/m is 0.15 eV, as a mean over polarisations (0.00 across c and 0.44 along c). The first transition at that point whose mean Kane energy is 1 eV or more lies 1.01 eV higher.", "Direct absorption that is under 1 per μm, but can still matter in a thick piece, begins at the least direct gap of 2.93 eV.", "Some polarisation reaches 1 per μm at 3.05 eV, and at 3.44 eV all of them do, a spread of 0.40 eV. By axis, it is first reached at 3.44 eV across c and 3.05 eV along c.", "Up to 10 eV, the mean ε₂, smoothed by 0.1 eV, has peaks of 6.3 at 5.8 eV and 4.3 at 9.3 eV.", "Sunlight (AM1.5G) offers 4.1 mA/cm² above the band gap of 2.69 eV, of which a film 500 nm thick on a mirror, with no reflection at its front, absorbs 1.1 by direct transitions. With only the radiative loss of a perfect absorber with that gap, a film's efficiency would be 2.3%."]}, "run_times": {"this_property": ["HSE06 single point with band energies (15 atoms, 25 k-points, bands at 3 k-points): 24 s on 16 vCPUs (Intel Xeon).", "r²SCAN+rVV10 single point with independent-particle optics (15 atoms, 50 k-points, 154 bands, k·p interpolation between the k-points): 61 s on 4 vCPUs (Intel Xeon).", "r²SCAN+rVV10 single point with independent-particle optics (15 atoms, 50 k-points, 1 k-point for the optics, 30 empty bands): 34 s on 4 vCPUs (Intel Xeon).", "Together these used 13 vCPU-minutes."]}}